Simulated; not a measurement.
{"formula": "InCrO3", "space_group": "R-3", "property": "phonon spectrum", "method": {"name": "harmonic phonons by finite displacements in r²SCAN+U", "program": "The DFT code for the forces and phonopy 4.13 for the interpolation, with our own scripts for the force constants and sums", "known_error": "In our tests of r²SCAN on magnetic insulators, mostly with a U, the highest optical frequency at Γ, without any longitudinal shift, was typically 1% from the measured one and at worst 35% (17 crystals), and the entropy, which lacks the spins' part, up to 22% too low (4)."}, "notes": ["The force constants are from frozen waves at 4 distinct wavevectors, on a superlattice that is at least 10 Å across.", "The LO–TO splitting is from Born charges and ε∞ found by perturbation theory with PBEsol+U, on the crystal as relaxed in PBEsol+U, with a U of 2.8 eV on Cr, so the longitudinal modes and the highest frequency are less sure than the rest.", "The sums over the modes are given whether or not the crystal survives to each temperature, and leave out anharmonicity, thermal expansion and the spins' part.", "An instability between the calculated wavevectors could be missed, as could a weak one to a uniform strain.", "The Debye temperature is that of a Debye spectrum with the same mean frequency, and can lie far from the usual one, which rests on the sound waves.", "The dispersion's lines are in the reciprocal axes of the conventional cell, and run from Γ up to the wave that doubles the primitive cell. A point with * is interpolated, which is least sure for the lowest branches, and can make a real mode imaginary. At ζ = 0 the longitudinal modes have their shift for that direction.", "Wavevectors q are in the reciprocal axes of the conventional cell.", "The remaining notes are on the crystal's structure and ground state.", "In our tests on oxides, the gap in r²SCAN with a U missed measured ones by 0.5 eV on average, and was about as often too wide as too narrow.", "r²SCAN+U can choose the wrong magnetic order, or give one to a crystal that really has none."], "caution": "The crystal's structure or ground state is in some doubt; see the notes after the results.", "structure": {"cell": {"a": 5.242, "c": 14.137}, "sites": [["In", "6c", 0, 0, 0.1371], ["Cr", "6c", 0, 0, 0.3445], ["O", "18f", 0.0219, 0.3091, 0.255]], "relaxed_in": "r²SCAN+U (U = 1 eV on Cr)", "starting_structure": "a calculated one from the Alexandria database"}, "values": {"has_imaginary_modes": false, "highest_frequency_cm-1": 663, "optical_frequencies_at_gamma_cm-1": [145, 196, 196, 217, 217, 245, 286, 303, 303, 366, 366, 371, 371, 410, 411, 456, 456, 466, 466, 505, 509, 555, 555, 593, 600, 600, 654], "frequencies_at_zone_boundary_cm-1": {"q = (1/2, 0, 1/2)": [103, 105, 121, 125, 186, 191, 209, 236, 245, 266, 281, 318, 339, 361, 373, 388, 394, 414, 449, 458, 473, 499, 518, 520, 549, 555, 624, 633, 650, 650], "q = (0, 1/2, 1)": [106, 120, 124, 148, 154, 182, 191, 237, 248, 267, 293, 330, 339, 349, 375, 389, 404, 404, 452, 471, 490, 493, 517, 521, 546, 574, 609, 629, 633, 648], "q = (0, 0, 3/2)": [114, 120, 120, 130, 130, 185, 235, 235, 244, 280, 314, 314, 357, 357, 367, 367, 395, 416, 460, 460, 468, 468, 527, 572, 572, 580, 582, 582, 662, 662]}, "dispersion_cm-1": {"(ζ, 0, 0)": {"ζ = 0": [0, 0, 0, 145, 196, 196, 217, 227, 245, 286, 303, 303, 366, 366, 371, 375, 410, 411, 456, 456, 466, 505, 509, 537, 555, 593, 600, 600, 651, 654], "ζ = 3/4*": [93, 109, 113, 146, 176, 184, 211, 224, 251, 269, 306, 316, 353, 358, 372, 373, 393, 414, 458, 462, 475, 496, 511, 545, 554, 568, 602, 615, 651, 655], "ζ = 3/2": [106, 120, 124, 148, 154, 182, 191, 237, 248, 267, 293, 330, 339, 349, 375, 389, 404, 404, 452, 471, 490, 493, 517, 521, 546, 574, 609, 629, 633, 648]}, "(ζ, ζ, 0)": {"ζ = 0": [0, 0, 0, 145, 196, 196, 217, 227, 245, 286, 303, 303, 366, 366, 371, 375, 410, 411, 456, 456, 466, 505, 509, 537, 555, 593, 600, 600, 651, 654], "ζ = 1/3*": [99, 118, 121, 151, 154, 195, 202, 223, 235, 291, 301, 305, 342, 355, 369, 388, 405, 411, 449, 463, 478, 495, 517, 522, 543, 556, 627, 630, 644, 647], "ζ = 1/2": [106, 120, 124, 148, 154, 182, 191, 237, 248, 267, 293, 330, 339, 349, 375, 389, 404, 404, 452, 471, 490, 493, 517, 521, 546, 574, 609, 629, 633, 648]}, "(0, 0, ζ)": {"ζ = 0": [0, 0, 0, 145, 196, 196, 217, 217, 286, 298, 303, 303, 366, 366, 371, 371, 411, 417, 456, 456, 466, 466, 505, 555, 555, 586, 600, 600, 645, 654], "ζ = 3/4*": [68, 68, 109, 139, 171, 171, 228, 228, 274, 285, 308, 308, 360, 360, 370, 370, 399, 420, 458, 458, 468, 468, 515, 560, 560, 583, 594, 594, 652, 660], "ζ = 3/2": [114, 120, 120, 130, 130, 185, 235, 235, 244, 280, 314, 314, 357, 357, 367, 367, 395, 416, 460, 460, 468, 468, 527, 572, 572, 580, 582, 582, 662, 662]}}, "density_of_states": {"bin_width_cm-1": 40, "percent_of_modes": [0, 1, 7, 6, 6, 7, 5, 6, 7, 10, 5, 9, 7, 8, 3, 6, 6]}, "mean_frequency_cm-1": 374, "mean_frequency_by_element_cm-1": {"In": 176, "Cr": 317, "O": 460}, "debye_temperature_of_the_mean_frequency_K": 718, "widest_gap_cm-1": 26, "branch_groups": [{"branches": 18, "range_cm-1": [0, 421], "kinetic_energy_percent": {"O": 39, "In": 32, "Cr": 29}}, {"branches": 12, "range_cm-1": [447, 663], "kinetic_energy_percent": {"O": 92}}], "zero_point_energy_meV_per_atom": 69.6, "vibrational_free_energy_meV_per_atom": {"50 K": 70, "100 K": 68, "200 K": 61, "298 K": 47, "600 K": -31, "1000 K": -191}, "vibrational_entropy_J_per_K_mol_atoms": {"50 K": 0.8, "100 K": 3.4, "200 K": 10.5, "298 K": 17.1, "600 K": 32.0, "1000 K": 44.1}, "isochoric_heat_capacity_J_per_K_mol_atoms": {"50 K": 2.0, "100 K": 6.4, "200 K": 14.3, "298 K": 18.7, "600 K": 23.1, "1000 K": 24.2}, "isochoric_specific_heat_at_298_K_J_per_g_K": 0.436, "mean_on_site_force_constant_N_per_m": {"In": 271, "Cr": 352, "O": 216}, "rms_displacement_along_one_axis_at_298_K_Å": {"In": 0.062, "Cr": 0.055, "O": 0.069}, "rms_displacement_along_one_axis_at_0_K_Å": {"In": 0.032, "Cr": 0.035, "O": 0.052}, "rms_displacement_by_axis_at_298_K_Å": {"In": {"c": 0.064, "perpendicular to c": 0.06}, "Cr": {"c": 0.058, "perpendicular to c": 0.054}, "O": {"c": 0.073, "perpendicular to c": 0.068}}}, "ground_state": {"method": "r²SCAN+U", "program": "dft", "energy_above_hull_meV_per_atom": 42, "magnetic_order": "ferromagnetic", "kind_of_order_is_decided_in_this_method": false}, "notes_on_the_results": {"notes": ["The optical frequencies at Γ are without the shift of the longitudinal modes, which takes none above the highest.", "The zone's boundary is listed only where a wave doubles the cell. The softest mode there has 75% of its kinetic energy on In and 16% on O. In moves furthest.", "The forces are those of its calculated ferromagnetic order at 0 K.", "The remaining notes are on the crystal's structure and ground state.", "The magnetic order is undecided, since the lowest states are too close to rank with confidence.", "The gap depends on the order: in r²SCAN+U and on the same k-points, another state, with opposed spins and no net moment, has a gap that is 0.29 eV wider."]}, "run_times": {"this_property": ["r²SCAN+U single point (10 atoms, 6×6×6 k-mesh, spin-polarised): 10 s on 4 vCPUs (AMD EPYC).", "r²SCAN+U single point, 47 runs (spin-polarised): from 9 s (10 atoms, 6×6×6 k-mesh) to 64 s (20 atoms, 108 k-points) on 16 vCPUs, summing to 30 min.", "PBEsol+U single point, 2 runs (10 atoms, spin-polarised): 4 s (98 k-points) and 8 s (7×7×7 k-mesh) on 4 vCPUs (AMD EPYC).", "PBEsol+U relaxation (10 atoms, 98 k-points, spin-polarised, 5 steps): 7 s on 4 vCPUs (AMD EPYC).", "PBEsol+U single point with band energies (10 atoms, 7×7×7 k-mesh, bands at 92 k-points, spin-polarised): 8 s on 16 vCPUs (Intel Xeon).", "PBEsol+U single point with band energies, 2 runs (10 atoms, 7×7×7 k-mesh, spin-polarised): 8 s (bands at 15 k-points) and 9 s (bands at 18 k-points) on 4 vCPUs (AMD EPYC).", "PBEsol+U DFPT permittivity and Born charges with their ground state (10 atoms, 5×5×5 k-mesh, further k-points of its own for the field's response, spin-polarised): 22 s on 16 vCPUs (Intel Xeon).", "phonopy, phonon spectrum and thermal properties from given force constants (10 atoms): 6 s on 4 vCPUs (AMD EPYC).", "phonopy, phonon density of states from given force constants (10 atoms): 4 s on 4 vCPUs (AMD EPYC).", "phonopy, phonon dispersion from given force constants (10 atoms): 2 s on 4 vCPUs (AMD EPYC).", "Together these used 8.1 vCPU-hours."]}}